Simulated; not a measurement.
{"formula": "GdAlO3", "space_group": "Pnma", "property": "the bulk modulus, at the volume where the RPA's energy is least", "method": {"name": "the RPA on the bulk modulus, starting from the crystal as relaxed in r²SCAN", "program": "VASP 6.6.1; our DFT code", "by_quantity": ["bulk modulus: RPA"], "in_general": "Exact exchange plus correlation in the random-phase approximation (RPA), on r²SCAN's orbitals, at five volumes, without vibrations. The ground state's own method gives the curve's shape. Against measurements listed by Goldzak et al. (2022) and Levämäki et al. (2014), it missed on average by 2% for seven simple insulators, 4% for ten nonmagnetic transition metals and 7% for five soft metals. r²SCAN missed by 3, 8 and 6%. VASP gives the exchange and correlation energies, or our DFT code for a soft metal, and in a check the other repeats them. Our own scripts choose the cells, combine and extrapolate the runs, and fit the curve.", "caveats": ["The error allows for that.", "The correlation of the outer core of aluminium is left out. In our earlier tests, on PBE's orbitals, that left the volume too large by 0.7% in AlP, 1.1% in AlN and 2.5% in AlAs, and the error allows for it.", "The error is judged from the energies' scatter and their changes with the settings, and from the error of the volume, on which a modulus depends steeply. It leaves out the RPA's own error."]}, "notes": ["The correlation of the outer core of aluminium is left out. In our earlier tests, on PBE's orbitals, that left the volume too large by 0.7% in AlP, 1.1% in AlN and 2.5% in AlAs, and the error allows for it.", "The error is judged from the energies' scatter and their changes with the settings, and from the error of the volume, on which a modulus depends steeply. It leaves out the RPA's own error. The calculations went as far as 30 k-points."], "caution": "Some of these results are doubtful; see the notes after them.", "values": {"bulk_modulus_by_the_RPA_in_GPa": 202}, "structure": {"cell": {"a": 5.307, "b": 7.444, "c": 5.247}, "sites": [["Gd", "4c", 0.0397, 0.25, 0.491], ["Al", "4a", 0, 0, 0], ["O", "4c", 0.4849, 0.25, 0.5742], ["O", "8d", 0.2147, 0.5394, 0.7152]], "relaxed_in": "r²SCAN", "starting_structure": "a measured one from the Crystallography Open Database"}, "notes_on_the_results": {"notes": ["VASP calculated the energy by the RPA, with exact exchange, on r²SCAN's orbitals, at 8.49, 9.38, 10.36 and 12.66 Å³ per atom. The cell's shape changes as it does under a slight pressure in r²SCAN. At each volume, r²SCAN relaxed the atoms.", "Bulk modulus by the RPA: 202 ± 17 GPa, at zero pressure and without vibrations. That is at 10.45 Å³ per atom, where its energy is least.", "From the same cells r²SCAN gives 202 GPa, at its own 10.36 Å³ per atom.", "At those volumes the RPA's energy lies 333, 78, 0 and 201 meV per atom above the lowest of them, and r²SCAN's figures are 300, 70, 0 and 226.", "A fifth volume, of 11.46 Å³ per atom, gave no energy. r²SCAN's electrons, on which the RPA rests, did not reach self-consistency.", "It was run with spin, in the magnetic order that it was relaxed in. r²SCAN's orbitals give it up to 6.4 μB on an atom at the smallest volume, and 6.4 at the largest.", "r²SCAN's curve is scaled and tilted to fit the RPA's energies, which scatter about it by 4.7 meV per atom. The symmetry is kept, so nothing here tests whether the crystal is stable.", "VASP has no atomic dataset made for the empty states of Gd, which can tilt the RPA's energy with the volume. In our tests at two volumes 22% apart, VASP favoured the smaller more than a second program, our DFT code, did, by 54 meV per atom in EuS, 3 in GdN and 78 in YbS. The error allows for that."], "on_the_method": {"caveats": ["VASP has no atomic dataset made for the empty states of Gd, which can tilt the RPA's energy with the volume. In our tests at two volumes 22% apart, VASP favoured the smaller more than a second program, our DFT code, did, by 54 meV per atom in EuS, 3 in GdN and 78 in YbS."], "uncertainty_of_the_calculation": {"bulk modulus": "17 GPa"}}}, "run_times": {"this_calculation": ["Our DFT code, r²SCAN relaxation in a fixed cell, 8 runs (20 atoms, 200 k-points, spin-polarised): from 80 s (1 step) to 4.4 min (6 steps) on 16 vCPUs, summing to 20 min."]}}